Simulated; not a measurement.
{"formula": "Cs2HfF6", "space_group": "P-3m1", "property": "relaxed structure and ground state", "method": {"name": "SCAN", "program": "VASP 6.6.1", "in_general": "The crystal is relaxed with density functional theory in VASP, a plane-wave PAW code, using SCAN, a meta-GGA functional, with spin. DFT starts from a learned potential's guess (PET-MAD or PET-OMat) where that lies near the starting structure, and from the starting structure too where the guess goes far. A few collinear magnetic orders are tried wherever a moment survives, and the relaxation keeps the starting symmetry unless such an order lowers it. All this is at 0 K, for perfectly ordered crystals, without zero-point energy, spin–orbit coupling, a Hubbard U or long-range dispersion forces. VASP gives the energies, forces and stresses, and our own optimiser moves the atoms and the cell, with the stress corrected for the finite cutoff."}, "structure": {"cell": {"a": 6.341, "c": 4.956}, "sites": [["Cs", "2d", "1/3", "2/3", 0.3025], ["Hf", "1a", 0, 0, 0], ["F", "6i", 0.1517, 0.8483, 0.7773]], "relaxed_in": "SCAN", "starting_structure": "a measured one from the Crystallography Open Database", "before_relaxation": {"space_group": "P-3m1", "cell": {"a": 6.39, "c": 5}, "sites": [["Cs", "2d", "1/3", "2/3", 0.308], ["Hf", "1a", 0, 0, 0], ["F", "6i", 0.16, 0.84, 0.802]]}}, "values": {"volume_Å3_per_atom": 19.17, "density_g_per_cm3": 5.37, "formation_energy_eV_per_atom": -3.719, "band_gap_eV": 8.19, "least_direct_gap_eV": 8.21, "magnetic_order": "none"}, "measured": ["Measured at an unlisted temperature: a = 6.390 Å and c = 5.000 Å (Bode and Teufer, Zeitschrift für anorganische und allgemeine Chemie 283, 18, 1956; COD 1534289). The relaxed volume is 2.4% smaller. In the measured cell, the relaxed fractional coordinates put every atom within 0.16 Å of its measured place."], "notes_on_the_results": {"notes": ["Relaxed Cs₂HfF₆: space group P-3m1, 9 atoms in the primitive cell, 19.17 Å³ per atom, 5.37 g/cm³", "Neighbours: Cs has 12 F (3 at 3.08, 6 at 3.20 and 3 at 3.28 Å) [CsF₁₂ anticuboctahedron]. Hf has 6 F at 2.00 Å [HfF₆ octahedron]. F has 1 Hf at 2.00 Å and 4 Cs (1 at 3.08, 2 at 3.20 and 1 at 3.28 Å). The shortest Cs–Hf distance is 3.96 Å.", "DFT ends in this structure both from the starting structure and from a learned potential's guess.", "Formation energy: −3.719 eV per atom, from bcc Cs (space group Im-3m), hcp Hf (space group P6_3/mmc) and F₂ molecules.", "Magnetism: no moments survive from a start with parallel spins.", "Band gap (SCAN): 8.19 eV, indirect, from a point near k = (0.08, 0.08, 0) to Γ. At their nearest, the two edges' k-points lie 0.17 Å⁻¹ apart. The least direct gap is 8.21 eV, at Γ. Here k is in the reciprocal axes of the conventional cell."]}, "run_times": {"this_calculation": ["VASP, SCAN single point, 3 runs (9 atoms): from 2.7 min (150 k-points) to 12 min (36 k-points, spin-polarised, light settings) on 4 vCPUs (AMD EPYC), summing to 24 min.", "The learned potential PET-OMat, finite-difference Hessian to precondition DFT's relaxation, 2 runs (9 atoms): 8 to 10 s each on 4 vCPUs (Intel Xeon).", "VASP, SCAN relaxation, 2 runs (9 atoms, 36 k-points): 4.5 min (3 steps) and 5.8 min (4 steps) on 4 vCPUs (AMD EPYC).", "VASP, SCAN single point with band energies (9 atoms, 80 k-points, bands at 102 k-points): 8.9 min on 4 vCPUs (AMD EPYC).", "Together these used 2.9 vCPU-hours."]}}